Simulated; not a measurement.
{"formula": "TaS2", "space_group": "P6_3/mmc", "property": "phonon-limited electrical resistivity", "method": {"name": "An attempt at harmonic phonons and their coupling to each spin's electrons by linear response in PBEsol, without spin–orbit coupling", "program": "dft", "known_error": "It leaves out magnons and disorder of the spins, and in our tests it gave 0.24 to 0.79 times the measured resistivities of seven magnets that are ordered at 300 K, and Fe's current a polarisation of 21%, against 77% measured in a film (arXiv:2412.20531)."}, "notes": ["It's in PBEsol since the DFT code's linear response in r²SCAN doesn't take magnets.", "The remaining notes are on the crystal's structure and ground state.", "The magnetic orders were compared without spin–orbit coupling, which is strong on Ta, and can change which is lowest."], "caution": "The crystal's structure or ground state is in some doubt; see the notes after the results.", "values": {"resistivity_300K_microohm_cm": null}, "structure": {"cell": {"a": 3.328, "c": 12.2}, "sites": [["Ta", "2b", 0, 0, 0.25], ["S", "4f", "1/3", "2/3", 0.1226]], "relaxed_in": "r²SCAN+rVV10", "starting_structure": "a measured one from the Crystallography Open Database"}, "measured": ["The measured resistivity is 2200 μΩ cm, along c, at 300 K, on a single crystal (quoted by Klemm, arXiv:1505.06384, 2015).", "The measured resistivity is 150 μΩ cm, in the basal plane, at 300 K, on a single crystal (quoted by Klemm, arXiv:1505.06384, 2015).", "A measured resistivity includes scattering by defects, and in a magnet by spins."], "ground_state": {"method": "r²SCAN+rVV10", "program": "dft", "energy_above_hull_meV_per_atom": 0, "magnetic_order": "ferromagnetic", "kind_of_order_is_decided_in_this_method": false}, "notes_on_the_results": {"notes": ["No value is given. PBEsol loses its moments, so the response would be of another state than the ground state's. Either state may be the real one.", "The remaining notes are on the crystal's structure and ground state.", "The magnetic order is undecided, since the lowest states are too close to rank with confidence. DFT often gives a metal weak moments that the real one lacks, so this one's may not be real.", "Spin–orbit coupling takes the ground state's largest spin moment from 0.31 to 0.17 μB."]}, "run_times": {"this_property": ["PBEsol single point (6 atoms, 98 k-points, spin-polarised): 3 s on 4 vCPUs (AMD EPYC).", "PBEsol relaxation, 2 runs (6 atoms): 10 s (363 k-points, 8 steps) and 16 s (900 k-points, 7 steps) on 4 vCPUs (AMD EPYC).", "PBEsol relaxation (6 atoms, 900 k-points, spin-polarised, 2 steps): 7 s on 16 vCPUs (AMD EPYC).", "Together these used 3.8 vCPU-minutes."]}}